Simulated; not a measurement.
{"material": "amorphous Nd₂O₃ on monolayer MoSe₂", "family": "amorphous insulators on monolayer channels", "design": {"channel": "MoSe2", "host": "Nd", "guest": null, "share": 0.4, "nitrogen": 0}, "what": "one periodic stack of partly crystallised Nd₂O₃ and monolayer MoSe₂, with two interfaces", "formula": "Mo12Nd44H8O70Se24", "method": "A stack is periodic, with one perfect trigonal prismatic sheet of 12 formula units between the two faces of a film of the insulator. The film was melted and quenched alone by the learned potential PET-MAD, with every mass set to 25 u, and four hydrogens on each face, which extra anions balance (two H₂O in an oxide). Restraints kept it within 21 Å, the anions apart, and each hydrogen on an anion near its face. That potential, with D3's dispersion, laid the sheet on the film and set the stack's height. Then r²SCAN+rVV10 relaxed its atoms for up to about eight steps at Γ, and r²SCAN at one other k-point lined up the sheet and the film's middle by the potentials at their atoms. The insulator's edges are medians over 6 cells of the glass alone, which PET-MAD quenched and r²SCAN relaxed. They are from PBE0 with 1/ε∞ of exact exchange, in one snapshot of PET-MAD's zero-point and 300 K vibrations. The sheet is cut from the 2H crystal, as r²SCAN+rVV10 relaxes that. Its edges are the free sheet's in HSE06, each moved as spin–orbit coupling moves r²SCAN's. The code is our DFT code, but for the crystal, the spin–orbit shifts and the glass's ε∞, which are VASP's.", "check_against_measurements": {"summary": "This method failed its check, against 20 barriers for holes by photoemission on MoS₂ and WS₂ of one or more layers. A change of insulator was 1.31 eV off (root mean square), where 0.5 was allowed and predicting no change gives 1.28. The values were 1.0 eV off, and the worst, one each of TiO₂ and ZnO, 2.5 eV. Three changes of channel on silica were 0.95 eV off, against 0.57. Six conduction edges by internal photoemission were from 0.4 eV too low to 1.4 eV too high. These figures are from before hydrogen was tethered to the anions in the melt. The channel's gap, which the barrier for electrons subtracts, is unchecked, as are the density, the permittivity and the bonds.", "properties": {}}, "known_limit": "Where our DFT code holds a lanthanide's 4f shell in the core, it uses pslibrary's PAW files with an added f projector. That projector was set by agreement with VASP, so a repeat in VASP isn't wholly independent.", "caveats": ["The barriers rest on the dipoles of the film's faces, which the potential and the assumed amount of hydrogen set, and the standard errors leave that out. The potential feels no long-range field, and nothing keeps a film unpolarised. So a stack's barriers are for the film's middle, between faces whose own can differ by 2 eV. An insulator that is grown on a sheet may meet it quite differently, and its screening of the sheet's gap isn't included.", "A stack has a gap if r²SCAN gives it over 0.3 eV at its one k-point. The others are averaged in, and the mean is unsound if they are the majority.", "The learned potential treated Nd as La. DFT has Nd with its 4f shell in the core, so the edges leave out any 4f levels.", "By our own rule, a cell is partly crystallised if its cations' strongest Bragg peak is over half a perfect crystal's. Glassy ones have 0.15 to 0.4 of it, and some lie between.", "The hybrid's gaps of these glasses can miss those of real films by about 2 eV either way. Silica's is 9.9 eV against a measured 8.9 (Afanas'ev and Stesmans, 2000).", "The quick quench leaves defects in some films, such as molecules of water, or silicon with under four anions."], "caution": "Some of these results are doubtful; see the notes after them.", "this_stack": {"electron_barrier_ev": 2.861, "hole_barrier_ev": 0.292, "r2scan_gap_at_one_k_point_ev": 1.093}, "mean_of_all_stacks": {"electron_barrier_ev": 3.216, "hole_barrier_ev": -0.063, "percent_with_a_gap": 87.5}, "partly_crystallised": true, "strongest_bragg_peak_of_the_cations": 0.722, "closest_pair_across_without_hydrogen": {"atoms": "Se–O", "angstrom": 3.03}, "hydrogens_on_no_anion": 0, "oxygens_with_two_or_more_hydrogens": 0, "quench_ps": 15.0, "structure_from_learned_potential": {"lattice_angstrom": [[11.46, 0.0, 0.0], [-5.73, 9.924, 0.0], [0.0, 0.0, 25.425]], "sites_fractional": [["Mo", 0.1522, 0.6585, 0.049], ["Se", 0.8189, 0.3255, 0.9846], ["Se", 0.8215, 0.3281, 0.1123], ["Mo", 0.319, 0.9936, 0.0502], ["Se", 0.9868, 0.6608, 0.9835], ["Se", 0.9861, 0.6597, 0.114], ["Mo", 0.1536, 0.1614, 0.0495], ["Se", 0.821, 0.828, 0.9837], ["Se", 0.8192, 0.826, 0.1147], ["Mo", 0.3198, 0.4935, 0.0482], ["Se", 0.9865, 0.1587, 0.9838], ["Se", 0.9873, 0.1617, 0.1145], ["Mo", 0.4863, 0.8268, 0.0497], ["Se", 0.153, 0.4938, 0.9827], ["Se", 0.1525, 0.4912, 0.1131], ["Mo", 0.4852, 0.327, 0.0487], ["Se", 0.153, 0.9942, 0.9856], ["Se", 0.1514, 0.9937, 0.1147], ["Mo", 0.6537, 0.6622, 0.0482], ["Se", 0.319, 0.3259, 0.9832], ["Se", 0.3201, 0.3284, 0.114], ["Mo", 0.8216, 0.993, 0.0498], ["Se", 0.4868, 0.6623, 0.9837], ["Se", 0.486, 0.6596, 0.1138], ["Mo", 0.6519, 0.1591, 0.0495], ["Se", 0.3183, 0.8269, 0.9853], ["Se", 0.3186, 0.8252, 0.1145], ["Mo", 0.819, 0.4949, 0.0484], ["Se", 0.4858, 0.1589, 0.9852], ["Se", 0.4866, 0.1619, 0.1147], ["Mo", 0.9852, 0.8266, 0.0494], ["Se", 0.6519, 0.4934, 0.9832], ["Se", 0.6508, 0.4952, 0.1123], ["Mo", 0.9884, 0.3266, 0.0481], ["Se", 0.6557, 0.9937, 0.9858], ["Se", 0.654, 0.9937, 0.1148], ["O", 0.6702, 0.8881, 0.6669], ["Nd", 0.0931, 0.0975, 0.8553], ["O", 0.3724, 0.2709, 0.711], ["Nd", 0.2078, 0.285, 0.4828], ["O", 0.7819, 0.4886, 0.2194], ["Nd", 0.0773, 0.3272, 0.6177], ["Nd", 0.5862, 0.0066, 0.7193], ["O", 0.0779, 0.0546, 0.4885], ["O", 0.0269, 0.2802, 0.4224], ["O", 0.6852, 0.241, 0.6977], ["Nd", 0.6468, 0.8689, 0.3052], ["O", 0.423, 0.9904, 0.4069], ["O", 0.5481, 0.2423, 0.5714], ["O", 0.134, 0.3889, 0.7066], ["O", 0.1491, 0.733, 0.4067], ["O", 0.8529, 0.9495, 0.8465], ["O", 0.4059, 0.6008, 0.8496], ["Nd", 0.5938, 0.3625, 0.7494], ["Nd", 0.4078, 0.3206, 0.6214], ["O", 0.5403, 0.5312, 0.7693], ["Nd", 0.7178, 0.2466, 0.2364], ["O", 0.8393, 0.868, 0.5602], ["O", 0.3013, 0.4265, 0.3848], ["Nd", 0.7521, 0.9959, 0.5824], ["O", 0.8131, 0.114, 0.7543], ["O", 0.7608, 0.7879, 0.2597], ["Nd", 0.7549, 0.3589, 0.6192], ["Nd", 0.2478, 0.0048, 0.714], ["Nd", 0.1742, 0.5374, 0.42], ["Nd", 0.8161, 0.4532, 0.8635], ["Nd", 0.876, 0.9238, 0.4432], ["O", 0.6966, 0.1078, 0.3047], ["Nd", 0.01, 0.5478, 0.2589], ["Nd", 0.3583, 0.7689, 0.8124], ["Nd", 0.6001, 0.2092, 0.3613], ["Nd", 0.0647, 0.6522, 0.5372], ["O", 0.4951, 0.9512, 0.8782], ["O", 0.7745, 0.0344, 0.4855], ["O", 0.3982, 0.5355, 0.6302], ["O", 0.8551, 0.2452, 0.578], ["O", 0.3101, 0.2361, 0.8281], ["O", 0.0936, 0.2974, 0.8218], ["O", 0.6518, 0.4934, 0.6641], ["O", 0.4103, 0.7737, 0.3171], ["Nd", 0.549, 0.9039, 0.4545], ["Nd", 0.0188, 0.7793, 0.8132], ["Nd", 0.3881, 0.9616, 0.5885], ["Nd", 0.9545, 0.2278, 0.3301], ["O", 0.1276, 0.7509, 0.7367], ["O", 0.5204, 0.8839, 0.5428], ["O", 0.3886, 0.6731, 0.4551], ["O", 0.5405, 0.3798, 0.3656], ["Nd", 0.895, 0.599, 0.4072], ["O", 0.0217, 0.8804, 0.6653], ["O", 0.5905, 0.8679, 0.7925], ["O", 0.4246, 0.4089, 0.2636], ["Nd", 0.274, 0.8609, 0.3321], ["O", 0.8405, 0.4994, 0.7689], ["O", 0.0768, 0.0008, 0.7709], ["Nd", 0.9029, 0.9804, 0.717], ["Nd", 0.9732, 0.9041, 0.3029], ["Nd", 0.2978, 0.3994, 0.772], ["Nd", 0.3268, 0.5474, 0.2981], ["O", 0.9607, 0.0996, 0.6345], ["O", 0.2024, 0.2438, 0.5753], ["O", 0.2328, 0.6145, 0.2276], ["O", 0.8746, 0.5929, 0.5845], ["Nd", 0.2201, 0.6489, 0.6809], ["Nd", 0.5669, 0.6579, 0.6932], ["Nd", 0.202, 0.9514, 0.4489], ["O", 0.663, 0.7568, 0.4648], ["O", 0.2901, 0.0796, 0.6275], ["O", 0.1572, 0.9894, 0.3636], ["Nd", 0.7427, 0.6533, 0.532], ["O", 0.3332, 0.196, 0.4411], ["Nd", 0.8759, 0.2695, 0.4843], ["O", 0.4149, 0.1114, 0.2919], ["O", 0.9749, 0.5002, 0.4676], ["O", 0.5456, 0.6403, 0.3329], ["O", 0.1608, 0.4544, 0.5257], ["O", 0.7947, 0.7538, 0.7425], ["O", 0.4513, 0.4525, 0.5122], ["Nd", 0.9264, 0.3478, 0.7474], ["O", 0.8204, 0.6577, 0.8599], ["O", 0.0969, 0.1647, 0.301], ["O", 0.068, 0.7626, 0.2855], ["O", 0.176, 0.947, 0.8643], ["O", 0.8261, 0.7177, 0.3599], ["Nd", 0.3818, 0.6209, 0.5476], ["Nd", 0.0764, 0.9994, 0.5833], ["O", 0.9235, 0.3124, 0.2435], ["O", 0.3695, 0.6487, 0.7404], ["Nd", 0.7423, 0.0622, 0.8438], ["O", 0.4189, 0.0106, 0.7783], ["O", 0.2011, 0.8925, 0.5378], ["Nd", 0.902, 0.6559, 0.687], ["O", 0.7745, 0.3994, 0.3135], ["O", 0.84, 0.9853, 0.3575], ["Nd", 0.4058, 0.1109, 0.8566], ["O", 0.6994, 0.5094, 0.4617], ["O", 0.1078, 0.6333, 0.8469], ["O", 0.6097, 0.3023, 0.8375], ["O", 0.1057, 0.4906, 0.3293], ["O", 0.9741, 0.4852, 0.6636], ["O", 0.8712, 0.2961, 0.8402], ["O", 0.3787, 0.9004, 0.6733], ["O", 0.6783, 0.2239, 0.4445], ["Nd", 0.5378, 0.2973, 0.4843], ["Nd", 0.6688, 0.713, 0.8277], ["Nd", 0.2985, 0.2296, 0.3461], ["O", 0.9448, 0.7529, 0.4767], ["Nd", 0.5267, 0.5592, 0.4182], ["O", 0.2503, 0.7017, 0.5911], ["Nd", 0.6737, 0.5564, 0.293], ["H", 0.7832, 0.5222, 0.1845], ["H", 0.394, 0.3707, 0.2292], ["H", 0.3836, 0.1117, 0.2568], ["H", 0.2781, 0.6729, 0.1983], ["H", 0.022, 0.3106, 0.8378], ["H", 0.1217, 0.6246, 0.8838], ["H", 0.484, 0.923, 0.9144], ["H", 0.3734, 0.5632, 0.8839]]}, "structure_after_r2scan": {"lattice_angstrom": [[11.46, 0.0, 0.0], [-5.73, 9.924, 0.0], [0.0, 0.0, 25.425]], "sites_fractional": [["Mo", 0.156, 0.6605, 0.053], ["Se", 0.8228, 0.3293, 0.9867], ["Se", 0.8234, 0.3294, 0.1168], ["Mo", 0.3217, 0.9946, 0.0531], ["Se", 0.9905, 0.6632, 0.9871], ["Se", 0.9898, 0.6623, 0.1179], ["Mo", 0.1564, 0.1625, 0.0534], ["Se", 0.8238, 0.8295, 0.987], ["Se", 0.8233, 0.8288, 0.119], ["Mo", 0.3227, 0.496, 0.0532], ["Se", 0.9904, 0.1612, 0.9872], ["Se", 0.9904, 0.1636, 0.1187], ["Mo", 0.4893, 0.8287, 0.0537], ["Se", 0.1573, 0.4958, 0.9869], ["Se", 0.1548, 0.4933, 0.1186], ["Mo", 0.489, 0.3288, 0.0522], ["Se", 0.1557, 0.996, 0.9879], ["Se", 0.1557, 0.9954, 0.1188], ["Mo", 0.6567, 0.6641, 0.0528], ["Se", 0.3221, 0.3293, 0.9873], ["Se", 0.3237, 0.3295, 0.1184], ["Mo", 0.8248, 0.9954, 0.0534], ["Se", 0.4895, 0.6633, 0.9882], ["Se", 0.4897, 0.6624, 0.1191], ["Mo", 0.6559, 0.1622, 0.0521], ["Se", 0.322, 0.8276, 0.9879], ["Se", 0.3216, 0.8277, 0.1188], ["Mo", 0.8225, 0.4965, 0.0521], ["Se", 0.4876, 0.1607, 0.9869], ["Se", 0.4899, 0.1627, 0.1179], ["Mo", 0.9893, 0.8293, 0.0529], ["Se", 0.6556, 0.4968, 0.9867], ["Se", 0.6545, 0.496, 0.117], ["Mo", 0.9904, 0.3288, 0.052], ["Se", 0.6584, 0.9947, 0.9885], ["Se", 0.6576, 0.9971, 0.1186], ["O", 0.6561, 0.8845, 0.662], ["Nd", 0.0918, 0.0987, 0.8431], ["O", 0.3541, 0.2647, 0.7037], ["Nd", 0.2029, 0.2781, 0.4802], ["O", 0.7975, 0.4958, 0.2256], ["Nd", 0.0624, 0.3182, 0.6132], ["Nd", 0.5745, 0.0005, 0.7134], ["O", 0.0789, 0.0483, 0.4861], ["O", 0.0147, 0.2574, 0.4255], ["O", 0.6705, 0.2345, 0.695], ["Nd", 0.6611, 0.865, 0.3075], ["O", 0.4497, 0.0103, 0.4134], ["O", 0.5406, 0.2446, 0.5682], ["O", 0.1125, 0.3844, 0.7018], ["O", 0.1848, 0.747, 0.4066], ["O", 0.8489, 0.9568, 0.8473], ["O", 0.4663, 0.6648, 0.8628], ["Nd", 0.5696, 0.3568, 0.7447], ["Nd", 0.3974, 0.3131, 0.6145], ["O", 0.5221, 0.5258, 0.768], ["Nd", 0.7437, 0.2588, 0.2447], ["O", 0.8385, 0.8885, 0.5503], ["O", 0.2939, 0.4158, 0.3858], ["Nd", 0.7416, 0.0002, 0.5798], ["O", 0.8078, 0.1095, 0.7454], ["O", 0.7698, 0.7839, 0.2609], ["Nd", 0.7387, 0.3593, 0.6169], ["Nd", 0.2308, 0.9932, 0.707], ["Nd", 0.1698, 0.5391, 0.4227], ["Nd", 0.807, 0.4477, 0.8501], ["Nd", 0.8714, 0.9474, 0.4479], ["O", 0.7178, 0.1107, 0.3101], ["Nd", 0.012, 0.5591, 0.2772], ["Nd", 0.375, 0.7698, 0.81], ["Nd", 0.6129, 0.2071, 0.3649], ["Nd", 0.0442, 0.6524, 0.5384], ["O", 0.5128, 0.9686, 0.8741], ["O", 0.7522, 0.044, 0.4839], ["O", 0.3893, 0.5239, 0.6295], ["O", 0.8437, 0.2468, 0.5769], ["O", 0.3119, 0.2231, 0.8125], ["O", 0.1234, 0.3159, 0.8264], ["O", 0.6376, 0.4826, 0.6636], ["O", 0.4227, 0.7793, 0.3067], ["Nd", 0.5328, 0.8832, 0.4588], ["Nd", 0.0368, 0.7846, 0.8144], ["Nd", 0.3636, 0.9359, 0.5873], ["Nd", 0.9712, 0.2225, 0.3315], ["O", 0.1045, 0.7446, 0.7321], ["O", 0.5064, 0.8665, 0.547], ["O", 0.3808, 0.6539, 0.4585], ["O", 0.5558, 0.3841, 0.3693], ["Nd", 0.8469, 0.555, 0.4155], ["O", 0.0109, 0.8789, 0.6604], ["O", 0.5968, 0.8707, 0.7823], ["O", 0.4197, 0.4076, 0.2691], ["Nd", 0.2973, 0.875, 0.3338], ["O", 0.8215, 0.4913, 0.7629], ["O", 0.059, 0.9837, 0.7672], ["Nd", 0.8873, 0.9703, 0.7081], ["Nd", 0.9907, 0.8964, 0.3045], ["Nd", 0.2826, 0.3866, 0.7575], ["Nd", 0.329, 0.5483, 0.3017], ["O", 0.9463, 0.0933, 0.6303], ["O", 0.19, 0.2371, 0.5737], ["O", 0.2148, 0.5953, 0.2307], ["O", 0.8521, 0.5912, 0.5848], ["Nd", 0.1981, 0.6407, 0.6813], ["Nd", 0.5501, 0.6546, 0.6919], ["Nd", 0.1987, 0.9482, 0.4472], ["O", 0.6592, 0.7648, 0.4585], ["O", 0.2829, 0.0713, 0.623], ["O", 0.1769, 0.9915, 0.3615], ["Nd", 0.7415, 0.6687, 0.5304], ["O", 0.3306, 0.1919, 0.4402], ["Nd", 0.8803, 0.2796, 0.4853], ["O", 0.4389, 0.1236, 0.2972], ["O", 0.983, 0.5113, 0.468], ["O", 0.5531, 0.6422, 0.3371], ["O", 0.1413, 0.4344, 0.5248], ["O", 0.7721, 0.7467, 0.7334], ["O", 0.43, 0.4386, 0.5143], ["Nd", 0.8991, 0.3386, 0.7366], ["O", 0.8321, 0.6636, 0.853], ["O", 0.1108, 0.1599, 0.3009], ["O", 0.1167, 0.7912, 0.2776], ["O", 0.1727, 0.9593, 0.869], ["O", 0.8627, 0.6846, 0.3455], ["Nd", 0.3583, 0.602, 0.5495], ["Nd", 0.0712, 0.0021, 0.5798], ["O", 0.949, 0.3266, 0.2486], ["O", 0.3529, 0.6354, 0.7392], ["Nd", 0.7434, 0.0681, 0.8326], ["O", 0.4011, 0.9875, 0.776], ["O", 0.1839, 0.8821, 0.5364], ["Nd", 0.8861, 0.6525, 0.6848], ["O", 0.7853, 0.3957, 0.3172], ["O", 0.8567, 0.9733, 0.3578], ["Nd", 0.4002, 0.1017, 0.8484], ["O", 0.6707, 0.5156, 0.4652], ["O", 0.1396, 0.658, 0.8453], ["O", 0.6025, 0.2924, 0.8317], ["O", 0.1113, 0.4856, 0.3362], ["O", 0.958, 0.4878, 0.6607], ["O", 0.8822, 0.303, 0.8295], ["O", 0.3602, 0.8877, 0.6727], ["O", 0.7179, 0.2999, 0.4419], ["Nd", 0.5302, 0.2963, 0.4823], ["Nd", 0.6815, 0.722, 0.8192], ["Nd", 0.3104, 0.2295, 0.3473], ["O", 0.9296, 0.7391, 0.4773], ["Nd", 0.512, 0.5557, 0.4212], ["O", 0.2286, 0.6867, 0.5916], ["Nd", 0.6757, 0.5521, 0.2963], ["H", 0.8127, 0.5426, 0.1926], ["H", 0.3786, 0.3597, 0.2371], ["H", 0.4012, 0.1177, 0.2627], ["H", 0.2734, 0.6912, 0.2267], ["H", 0.0437, 0.3265, 0.831], ["H", 0.1389, 0.6239, 0.88], ["H", 0.5115, 0.9293, 0.9076], ["H", 0.4133, 0.5783, 0.8789]]}, "definitions": "The barrier for holes is the channel's valence edge less the insulator's, and that for electrons is the insulator's conduction edge less the channel's. By our own rule, the glass's valence edge passes over one filled level for every 20 anions, which in oxides usually puts it 0.2 to 0.7 eV under the highest, and with nitrogen can put it further. Its conduction edge passes over up to as many empty levels that are spread over fewer than ten atoms.", "notes_on_the_results": {"caveats": ["Half or more of this design's stacks partly crystallised, so its mean barriers aren't those of a wholly amorphous insulator."]}, "run_times": ["r²SCAN and HSE06 on the channel in our DFT code, 2 runs (3 to 12 atoms): 10 to 58 s each on 16 vCPUs (AMD EPYC).", "melt, quench and vibrations of the glass with PET-MAD, 6 runs (95 atoms): 1,860 to 2,078 s each on 4 vCPUs (AMD EPYC).", "r²SCAN relaxation of the glass in our DFT code, 6 runs (95 atoms): 143 to 691 s each on 16 vCPUs (AMD EPYC, Intel Xeon).", "levels of the glass in our DFT code, once with HSE06 and twice with dielectric-dependent PBE0, 6 runs (95 atoms): 255 to 420 s each on 16 vCPUs (AMD EPYC, Intel Xeon).", "melt and quench of the film with PET-MAD, 16 runs (122 atoms): 848 to 1,740 s each on 4 vCPUs (AMD EPYC, Intel Xeon).", "relaxation of the sheet on the film with PET-MAD and D3, 16 runs (158 atoms): 372 to 625 s each on 4 vCPUs (AMD EPYC).", "r²SCAN+rVV10 relaxation of the stack in our DFT code, 16 runs (158 atoms): 96 to 203 s each on 16 vCPUs (AMD EPYC, Intel Xeon)."]}